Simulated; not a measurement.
{"formula": "Na2CaUSe4", "space_group": "P2/m", "property": "magnetic ordering temperature, exchange couplings and magnons", "method": {"name": "r²SCAN+rVV10 fit to collinear orders' energies, with a classical Monte Carlo", "program": "The DFT code and UppASD 6.0.2", "known_error": "Our tests had too few crystals with such spins to give its error."}, "notes": ["These values belong to the calculated collinear order, which may well not be the real one, and another order would have others.", "The couplings are from the energies of collinear orders, with the relaxed crystal held. 20 runs were made, in cells of up to 32 atoms. The k-meshes have 24 to 60 points.", "The Curie–Weiss temperature is much rougher than an ordering temperature, and can have the wrong sign where couplings compete.", "With the same couplings, quantum spins S would have mean-field and Curie–Weiss temperatures (S + 1)/S times as large as these classical ones.", "The remaining notes are on the crystal's structure and ground state.", "A partly filled 5f shell has several states in r²SCAN, and a calculation can end in one that is up to 0.1 eV per atom above the lowest, with another gap and another ranking of the magnetic orders.", "The ground state's moments on uranium are the spins alone, without the orbital moments that spin–orbit coupling brings. The real moments on uranium, and their order, may be quite different, or they may vanish.", "r²SCAN puts the filled 5f levels of uranium too high and the empty ones too low, so the real gap may be much wider than r²SCAN's.", "r²SCAN+rVV10 can choose the wrong magnetic order, or give one to a crystal that really has none."], "caution": "Some of these results are doubtful; see the notes after them.", "values": {"neel_temperature_K": null}, "structure": {"cell": {"a": 7.202, "b": 4.208, "c": 7.219, "beta": 109.15}, "sites": [["Na", "1a", 0, 0, 0], ["Na", "1e", 0.5, 0.5, 0], ["Ca", "1f", 0, 0.5, 0.5], ["U", "1g", 0.5, 0, 0.5], ["Se", "2m", 0.2575, 0, 0.7328], ["Se", "2n", 0.2621, 0.5, 0.2646]], "relaxed_in": "r²SCAN+rVV10", "starting_structure": "a calculated one from the Alexandria database"}, "ground_state": {"method": "r²SCAN+rVV10", "program": "dft", "energy_above_hull_meV_per_atom": 1, "magnetic_order": "antiferromagnetic", "kind_of_order_is_decided_in_this_method": false}, "notes_on_the_results": {"notes": ["The fit is too poor for any of the figures below to be given as a value. Such a misfit comes from couplings of more than two spins, from orbitals that are filled differently in different orders, or from longer couplings than could be fitted.", "They are fitted to E = −Σ J e·e over pairs of unit vectors, so a positive J favours parallel spins. There are 7 couplings, out to 8.4 Å, which take in those of longer bonds. Of the couplings, 6 are too small to tell from none, and taken as none. The fit misses the energies by 7.0 meV per spin, where those energies span 18 meV per spin. The spins are U 2.0 μB, by the orders' net moments. Spin–orbit coupling is left out, and the functional describes the f moments of U badly, so what follows may be far from the truth.", "The chief couplings in meV, each with the first atom's number of such neighbours and how their spins lie: U–U +1.85 (4 at 8.36 Å, opposed).", "All of one atom's couplings add up to: U −7.40 meV. In such a sum each counts as positive where it favours this order. In the model, parallel spins lie 7.4 meV per spin below this order, with the structure held.", "Cooled in UppASD, the model ends in a spiral or canted state, 7.4 meV per spin below this order. In that state the U–U pairs at 8.36 Å that are opposed in this order have a mean cosine of +1.00. The gain is under twice what the fit misses its own energies by, so it doesn't show which state is really lower.", "In a classical Monte Carlo (UppASD) the cooled state orders at 13 K, against 29 K in mean field. That state isn't the collinear order that was calculated. In one direction its order has next to no stiffness, since its layers or chains are hardly coupled or since couplings cancel, and a lone layer or chain of such spins never quite orders. So the Monte Carlo's figure is only an estimate: the temperature at which the order spreads across the finite sample that was simulated, or across one of its layers. Whether and where the real crystal orders would depend on its anisotropy and on quantum fluctuations, which are left out. The Curie–Weiss temperature is +29 K for these classical spins.", "The remaining notes are on the crystal's structure and ground state.", "The magnetic order is undecided, since the lowest states are too close to rank with confidence."]}, "run_times": {"this_property": ["r²SCAN+rVV10 single point, 20 runs (spin-polarised): from 16 s (16 atoms, 48 k-points) to 73 s (32 atoms, 32 k-points) on 16 vCPUs (Intel Xeon), summing to 12 min.", "UppASD, classical Heisenberg Monte Carlo temperature scan with the model's ground state (2 spins and 4 couplings per cell, supercells of some thousands of spins): 34 s on 16 vCPUs (Intel Xeon).", "Together these used 3.3 vCPU-hours."]}}